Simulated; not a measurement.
{"formula": "RbAlTi2O6", "space_group": "C2/c", "property": "relaxed structure and formation energy", "method": {"name": "r²SCAN", "program": "dft", "known_error": "On oxides and halides in our tests, it missed measured formation enthalpies by 0.07 eV per atom and volumes by 1% on average. Its competing phases and elements may have used any of our builds. Put on one zero, their energies agreed within 0.13 meV per atom in nine of ten, but about one magnetic run in fifty ended in another state."}, "notes": ["A learned potential took the relaxation's first steps, and DFT finished it. No distortion of lower symmetry was looked for, except any that an order of spins or orbitals brings, so the crystal may be unstable against one.", "The hull is built from a list of measured and predicted phases of these elements, in the same method. Most of those were relaxed by a learned potential and then loosely by DFT, which in a few left the potential's cell as it was.", "In our tests the cohesive energies of 22 transition metals missed by 0.4 eV per atom on average, and a compound carries its elements' errors in proportion.", "A label such as O1 counts that element's sites, in the structure's order.", "The formation energy is relative to bcc Rb, fcc Al, ω-Ti (lower in r²SCAN than its usual form) and O₂ molecules.", "Our list of phases has no other structure of this formula, so none was compared.", "In a wide-gap oxide of Ti, V, Nb, Ta, Mo or W, the gap in r²SCAN is typically 0 to 15% below the measured edge of absorption, by our tests."], "structure": {"cell": {"a": 9.03, "b": 11.839, "c": 6.163, "beta": 111.06}, "sites": [["Rb", "4e", 0, 0.1015, 0.25], ["Al", "4e", 0, 0.7917, 0.25], ["Ti", "8f", 0.1408, 0.419, 0.1451], ["O", "8f", 0.06, 0.2885, 0.0047], ["O", "8f", 0.1244, 0.4659, 0.4362], ["O", "8f", 0.1503, 0.1135, 0.7468]], "relaxed_in": "r²SCAN", "before_relaxation": {"source": "a calculated one from the Alexandria database", "space_group": "C2/c", "cell": {"a": 9.162, "b": 11.947, "c": 6.222, "beta": 111.08}, "sites": [["Rb", "4e", 0, 0.1025, 0.25], ["Al", "4e", 0, 0.7906, 0.25], ["Ti", "8f", 0.1427, 0.4193, 0.1453], ["O", "8f", 0.0594, 0.2894, 0.0049], ["O", "8f", 0.1263, 0.4673, 0.435], ["O", "8f", 0.15, 0.1148, 0.7476]]}}, "values": {"formation_energy_eV_per_atom": -3.094, "energy_above_hull_meV_per_atom": 65, "cohesive_energy_eV_per_atom": 6.17, "band_gap_eV": 3.69, "gap_is_direct": false, "least_direct_gap_eV": 3.71, "density_g_per_cm3": 3.29, "volume_Å3_per_atom": 15.37, "magnetic_order": "none", "dimensions_of_bonding": 3, "is_polar": false, "nearest_neighbours_Å": {"Al–O": 1.75, "Ti–O": 1.79, "Rb–O": 2.84}, "neighbours": {"Rb": "8 O (6 at 2.84 to 2.89 and 2 at 3.34 Å) and 2 Al at 3.33 Å [2 more O at 3.81 Å]", "Al": "4 O (2 at 1.75 and 2 at 1.77 Å) [AlO₄ tetrahedron, angles 101 to 114°]", "Ti": "5 O (4 at 1.79 to 1.93 and 1 at 2.33 Å) [distorted TiO₅ trigonal bipyramid]", "O1": "1 Al at 1.75 Å, 1 Ti at 1.79 Å (Al–O–Ti 148°) and 1 Rb at 2.84 Å", "O2": "3 Ti (1 at 1.84, 1 at 1.93 and 1 at 2.33 Å, the nearest two 148° apart) and 1 Rb at 3.34 Å", "O3": "1 Al at 1.77 Å, 1 Ti at 1.80 Å (Al–O–Ti 147°) and 2 Rb at 2.87 and 2.89 Å"}, "shortest_distances_of_other_pairs_Å": {"Ti–Ti": 3.17, "Al–Ti": 3.4, "Rb–Ti": 3.75, "Rb–Rb": 3.91}, "lowest_mixture_of_other_formulas": [{"formula": "Rb2Ti4O9", "space_group": "C2/m", "share_of_atoms": 0.545, "formation_energy_eV_per_atom": -3.107, "structure_is_from": "Alexandria"}, {"formula": "RbAl11O17", "space_group": "P6_3/mmc", "share_of_atoms": 0.264, "formation_energy_eV_per_atom": -3.249, "structure_is_from": "the Materials Project"}, {"formula": "Rb2Ti6O13", "space_group": "C2/m", "share_of_atoms": 0.191, "formation_energy_eV_per_atom": -3.185, "structure_is_from": "the Materials Project"}], "energy_above_that_mixture_meV_per_atom": 65}, "notes_on_the_results": {"notes": ["Through its 4 O, Al shares corners with 4 Ti. Through its 5 O, Ti shares edges with 2 Ti, and corners with 2 Al and 2 Ti (Ti–O–Ti 148°). That count leaves out Rb.", "No moments survive from a start with parallel spins.", "The band gap is indirect, from a point near k = (0.06, 1, 0.21) to the zone-boundary point k = (0, 1, 0). At their nearest, the two edges' k-points lie 0.25 Å⁻¹ apart. The least direct gap lies at the zone-boundary point k = (0, 1, 0). Here k is in the reciprocal axes of the conventional cell."]}, "run_times": {"relaxation_and_ground_state": ["The learned potential PET-MAD, first guess at the structure, which DFT may not use (20 atoms): 12 s on 4 vCPUs (AMD EPYC).", "r²SCAN single point (20 atoms, 36 k-points, spin-polarised): 23 s on 4 vCPUs (Intel Xeon).", "r²SCAN single point (20 atoms, 150 k-points): 18 s on 16 vCPUs (Intel Xeon).", "r²SCAN relaxation (20 atoms, 36 k-points, 6 steps): 16 s on 16 vCPUs (Intel Xeon).", "r²SCAN single point with band energies, 3 runs (20 atoms, 36 k-points): from 7 s to 9 s (both of those: bands at 35 k-points) on 16 vCPUs (Intel Xeon), summing to 25 s.", "Together these used 18 vCPU-minutes."]}}